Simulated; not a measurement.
{"property": "segregation of a dopant, solute or vacancy to a planar fault", "host": "Ru", "host_structure": "fcc", "fault": "intrinsic stacking fault on (1 1 1)", "guest": "As on a site of Ru", "series": ["Guests on sites of Ru at the intrinsic stacking fault on (1 1 1) in fcc Ru"], "definition": "A segregation energy is that of the cell with the guest at a site, less that with it at the reference, 12.0 Å from the fault's middle. A negative one means that the fault binds the guest.", "method": "r²SCAN in VASP 6.6.1, with plane waves and PAW, in a fixed periodic cell of 132 sites, in which the faults lie 24 Å apart and the guest 9.3 Å from its images. The learned potential PET-MAD, which knows no charge, relaxed 15 starts, with the guest or its neighbours pushed off each site. r²SCAN relaxed every atom, from each ideal site, with no shake to break a start's symmetry. It took the PAW files Ru and As, and our own optimiser moved the atoms. Any Bader charges are critic2's, on VASP's grid, and any moments are within the PAW spheres. The plane waves had a cutoff of 350 eV, with Gaussian smearing of 0.2 eV, and energies are taken to zero width. It was relaxed on 4×4×1 k-points, and its energy is on 7×7×2. Each final structure was run with and without spin, on the coarser mesh, and the lower state kept. PBEsol and RPBE repeated the main sites as single points on r²SCAN's structures, at 350 and 350 eV. The structures were scaled by 0.993 for PBEsol and 1.009 for RPBE, which brings the pure host to that functional's own volume. There is no spin–orbit coupling, and no vibration or temperature. Neighbours are listed out to 3.27 Å, or to 1.22 times the nearest one's distance if that is more. The clean fault's and the perfect crystal's values are from smaller cells, with their own meshes and cutoffs.", "known_errors": "No segregation energy has been checked directly. The changes that they imply in an intrinsic fault's energy missed their check against four measured alloys of Cu and Ag, with 5 to 10% of solute: all fell, as measured, but the median error was 75% (8 mJ/m²), and the three of Cu fell too far. Wider or longer cells, or denser k-meshes, moved the energies of ten substitutional solutes in nonmagnetic elemental metals by 0.005 eV (5%) on average, and at most by 0.02. Larger cells weren't tried in compounds. A search with three times the starts and no symmetry changed one of 13 cases drawn at random, none of them an interstitial, by over 0.01 eV. That was Ni in TiN, by 0.06, which can leave its site in several directions. A metal's expansion is an estimate, corrected by the finer mesh's stress and a guessed stiffness, and can differ by 0.05 Å from its relaxed structure's. Any checks and tests that are quoted were made in another program, our DFT code, on like cells. On six nonmagnetic solutes in metals, the two programs' segregation energies differed on average by 0.005 eV (6%) in r²SCAN, and 0.006 (9%) in PBEsol and RPBE.", "doubts": ["Some of these results are doubtful; see the notes after them."], "segregation_energy_on_the_site_nearest_the_fault's_middle_eV": {"r2SCAN": 0.525, "PBEsol": 0.499, "RPBE": 0.491}, "agreement": "The methods agree on the sign. They span 0.034, or 7% of their mean size.", "lowest_site_near_the_fault": {"height_ang": -5.43, "segregation_energy_eV": {"r2SCAN": -0.031, "PBEsol": -0.033, "RPBE": -0.03}}, "sites": [{"height_ang": -1.05, "segregation_energy_eV": {"r2SCAN": 0.525, "PBEsol": 0.499, "RPBE": 0.491}, "r2SCAN": {"without_the_guest": {"stacking": "hexagonal", "neighbours_ang": "3 Ru at 2.614, 3 Ru at 2.658, 6 Ru at 2.677"}, "neighbours_ang": "6 Ru at 2.688, 6 Ru at 2.694", "move_off_the_site_ang": 0.06, "bader_charge_e": -0.1, "segregation_on_the_coarser_mesh_eV": 0.582}}, {"height_ang": -3.22, "segregation_energy_eV": {"r2SCAN": 0.191, "PBEsol": 0.181, "RPBE": 0.177}, "r2SCAN": {"without_the_guest": {"stacking": "cubic", "neighbours_ang": "3 Ru at 2.658, 6 Ru at 2.677, 3 Ru at 2.696"}, "neighbours_ang": "3 Ru at 2.687, 9 Ru at 2.733", "move_off_the_site_ang": 0.07, "bader_charge_e": -0.2, "segregation_on_the_coarser_mesh_eV": 0.28}}, {"height_ang": -5.43, "segregation_energy_eV": {"r2SCAN": -0.031, "PBEsol": -0.033, "RPBE": -0.03}, "r2SCAN": {"without_the_guest": {"stacking": "cubic", "neighbours_ang": "3 Ru at 2.666, 6 Ru at 2.677, 3 Ru at 2.696"}, "neighbours_ang": "3 Ru at 2.715, 6 Ru at 2.727, 3 Ru at 2.757", "move_off_the_site_ang": 0.01, "bader_charge_e": -0.2, "segregation_on_the_coarser_mesh_eV": -0.02}}, {"height_ang": -9.79, "segregation_energy_eV": {"r2SCAN": -0.044}, "r2SCAN": {"without_the_guest": {"stacking": "cubic", "neighbours_ang": "9 Ru at 2.676, 3 Ru at 2.682"}, "neighbours_ang": "6 Ru at 2.728, 6 Ru at 2.734", "move_off_the_site_ang": 0.0, "bader_charge_e": -0.2, "segregation_on_the_coarser_mesh_eV": -0.057}}, {"height_ang": -11.97, "role": "the reference", "stands_at_eV": 0.0, "r2SCAN": {"without_the_guest": {"stacking": "cubic", "neighbours_ang": "12 Ru at 2.676"}, "neighbours_ang": "6 Ru at 2.726, 6 Ru at 2.732", "move_off_the_site_ang": 0.0, "bader_charge_e": -0.2}}], "change_in_the_fault's_energy_for_each_percent_of_those_sites_mJ_per_m2": {"about": "It's an estimate for dilute guests spread at random, with no segregation. One part sums the energies on the 6 atomic planes of Ru nearest the fault, and is uncertain by about 6.8, from the reference alone. The other is from the fault's own stress, as each per cent changes the lattice by +0.045%, taken as alike along all axes.", "r2SCAN": 32.1, "its_parts": {"from_the_sites": 35.3, "from_the_lattice": -3.2}}, "relaxation_volume_at_the_reference_from_the_cell's_pressure_r2SCAN_ang3": 1.8, "clean_fault_r2SCAN": {"energy_mJ_per_m2": -605, "expansion_along_the_normal_ang": -0.1, "volume_for_each_site_ang3": 13.51}, "perfect_crystal_r2SCAN": {"space_group": "Fm-3m (225)", "unstrained_cell_to_which_the_indices_refer": {"a_ang": 3.786, "b_ang": 3.786, "c_ang": 3.786, "alpha": 90.0, "beta": 90.0, "gamma": 90.0}, "bulk_modulus_at_fixed_shape_and_sites_GPa": 333}, "structures_r2SCAN": {"about": "The atoms are those nearest the guest, in Å from it, with z along the fault's normal.", "cell_ang": [[8.031, -4.637, 0.0], [0.0, 9.273, 0.0], [0.0, 0.0, 23.945]], "at_a_height_of_-1.05_ang": ["As 0.000 0.000 0.000", "Ru 1.380 0.797 -2.162", "Ru 0.000 -1.594 -2.162", "Ru -1.380 0.797 -2.162", "Ru 1.338 0.773 2.200", "Ru 0.000 -1.545 2.200", "Ru -1.338 0.773 2.200", "Ru 1.335 2.339 0.055", "Ru 2.694 -0.013 0.055", "Ru -1.358 -2.326 0.055", "Ru 1.358 -2.326 0.055", "Ru -2.694 -0.013 0.055", "Ru -1.335 2.339 0.055", "Ru -2.677 -1.546 -2.105", "Ru 2.677 -1.546 -2.105", "Ru 0.000 3.091 -2.105", "Ru -2.678 -1.546 2.176", "Ru 2.678 -1.546 2.176", "Ru 0.000 3.093 2.176", "Ru 0.000 0.000 4.301", "Ru -1.331 -0.769 -4.318", "Ru 0.000 1.537 -4.318", "Ru 1.331 -0.769 -4.318", "Ru 2.683 3.081 -2.107", "Ru 4.010 0.783 -2.107", "Ru -1.327 -3.864 -2.107", "Ru 1.327 -3.864 -2.107", "Ru -4.010 0.783 -2.107", "Ru -2.683 3.081 -2.107", "Ru 1.338 -3.865 2.172"], "at_the_reference": ["As 0.000 0.000 0.000", "Ru 1.363 2.361 0.000", "Ru 2.726 0.000 0.000", "Ru -1.363 -2.361 0.000", "Ru 1.363 -2.361 0.000", "Ru -2.726 0.000 0.000", "Ru -1.363 2.361 0.000", "Ru 1.370 0.791 -2.228", "Ru -1.370 -0.791 2.228", "Ru 1.370 -0.791 2.228", "Ru 0.000 -1.582 -2.228", "Ru 0.000 1.582 2.228", "Ru -1.370 0.791 -2.228", "Ru 2.668 1.540 2.177", "Ru -2.668 -1.540 -2.177", "Ru 0.000 -3.081 2.177", "Ru 2.668 -1.540 -2.177", "Ru -2.668 1.540 2.177", "Ru 0.000 3.081 -2.177", "Ru -4.008 -0.779 2.190", "Ru 2.679 3.081 -2.190", "Ru -2.679 -3.081 2.190", "Ru 4.008 0.779 -2.190", "Ru -1.329 -3.861 -2.190", "Ru 2.679 -3.081 2.190", "Ru 1.329 -3.861 -2.190", "Ru 4.008 -0.779 2.190", "Ru -4.008 0.779 -2.190", "Ru -1.329 3.861 2.190", "Ru -2.679 3.081 -2.190"]}, "notes_on_the_results": {"doubts": ["The two farthest sites differ by 0.044 eV, or 8% of the largest energy near the fault, so the reference is that uncertain."]}, "run_times": ["r²SCAN relaxation of the perfect crystal, in VASP (1 atoms): 294 s on 16 vCPUs (AMD EPYC).", "r²SCAN relaxation of a fault, with single points of it and of the perfect crystal, in VASP (11 atoms): 1,839 s on 32 vCPUs (AMD EPYC).", "a search of a guest's sites and forms on the learned potential PET-MAD (132 atoms): 44 s on 16 vCPUs (Intel Xeon).", "r²SCAN runs of the wide cell without a guest, in VASP, 2 runs (132 atoms): 3,152 to 8,462 s each on 32 vCPUs (AMD EPYC).", "r²SCAN relaxation and single point of a guest at one site, in VASP, 5 runs (132 atoms): 4,119 to 6,923 s each on 32 vCPUs (AMD EPYC).", "PBEsol search for the perfect crystal's volume, in VASP (1 atoms): 49 s on 16 vCPUs (AMD EPYC).", "PBEsol single points on r²SCAN's structures, in VASP, 4 runs (132 atoms): 2,312 to 4,034 s each on 32 vCPUs (AMD EPYC).", "RPBE search for the perfect crystal's volume, in VASP (1 atoms): 65 s on 16 vCPUs (AMD EPYC).", "RPBE single points on r²SCAN's structures, in VASP, 4 runs (132 atoms): 2,311 to 4,230 s each on 32 vCPUs (AMD EPYC)."]}